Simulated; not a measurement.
{"formula": "C14H6AgN7O3", "space_group": "Cm", "property": "refractive index and optical absorption", "method": {"name": "r²SCAN+rVV10 by independent particles, moved to HSE06's gap, without excitons, local fields, phonons or spin–orbit coupling", "program": "dft", "known_error": "In our tests on 54 crystals with direct gaps over 1.2 eV, it missed the refractive index measured below the gap by 3% on average, while Abbe numbers were about a quarter too high, and absorption near the edge was often only half the measured."}, "notes": ["Local fields would lower the index and the absorption most for light polarised perpendicular to its chains.", "The onsets share the error of HSE06's gap. In our tests on 80 compounds of Cu or Ag, HSE06 missed the measured gap by 0.35 eV on average, and was usually too narrow.", "The remaining notes are on the crystal's structure and ground state.", "r²SCAN+rVV10 puts Cu's and Ag's filled d levels too high, so such a compound's gap is typically 0.6 to 1.1 eV too narrow, and can close."], "values": {"refractive_index_at_long_wavelengths": 1.82, "electronic_permittivity": 3.29, "refractive_index_at_589_nm": 1.88, "refractive_index_at_589_nm_by_polarisation": {"at 4° from a": 1.72, "along b": 1.86, "nearly perpendicular to the ab plane": 2.04}, "birefringence_at_long_wavelengths": 0.285, "birefringence_at_589_nm": 0.313, "abbe_number": 16, "onset_of_direct_absorption_at_1_per_μm_eV": 3.23, "onset_above_band_gap_eV": 0.42, "onset_of_direct_absorption_at_10_per_μm_eV": 3.32, "direct_absorption_at_589_nm_per_μm": 0, "efficiency_of_an_ideal_solar_cell_0.5_μm_thick_by_direct_absorption_percent": 2.8}, "structure": {"cell": {"a": 7.266, "b": 24.226, "c": 5.238, "beta": 127.97}, "sites": [["Ag", "2a", 0.0185, 0, -0.0064], ["C", "4b", 0.0738, 0.1332, 0.6263], ["C", "4b", 0.1106, 0.0889, 0.4927], ["C", "4b", 0.2311, 0.1426, 0.9651], ["C", "4b", 0.2347, 0.3433, 0.0882], ["C", "4b", 0.2828, 0.3892, 0.9803], ["C", "4b", 0.3379, 0.2865, 0.5468], ["C", "4b", 0.3812, 0.3319, 0.4183], ["O", "2a", 0.3621, 0, 0.0304], ["O", "2a", 0.5057, 0, 0.5379], ["O", "2a", 0.7374, 0, 0.4057], ["N", "2a", 0.5358, 0, 0.3277], ["N", "4b", 0.3043, 0.2507, 0.659], ["N", "4b", 0.3605, 0.1495, 0.2419], ["N", "4b", 0.4667, 0.4221, 0.1768], ["H", "4b", 0.0866, 0.3172, 0.919], ["H", "4b", 0.1692, 0.3998, 0.7254], ["H", "4b", 0.2589, 0.0616, 0.6458]], "relaxed_in": "r²SCAN+rVV10", "starting_structure": "a measured one from the Crystallography Open Database"}, "ground_state": {"method": "r²SCAN+rVV10", "program": "dft", "energy_above_hull_meV_per_atom": 475, "magnetic_order": "none"}, "notes_on_the_results": {"notes": ["Every transition is moved up by 1.26 eV, which makes the least direct gap 3.05 eV, as in HSE06. The band gap in HSE06 is 2.82 eV, and without phonons nothing is absorbed between the two.", "The transition across r²SCAN+rVV10's least direct gap, at Γ, is weak: its Kane energy 2|p|²/m is 0.02 eV, as a mean over polarisations. The first transition at that point whose mean Kane energy is 1 eV or more lies 2.40 eV higher.", "Some polarisation reaches 1 per μm at 3.05 eV, and at 3.29 eV all of them do, a spread of 0.24 eV. The first polarisation lies at 5° from a and the last at 52° from c, 71° apart. In between, the strongest absorption falls back to 0.92 per μm, at 3.18 eV.", "Up to 10 eV, the mean ε₂, smoothed, has 6 peaks, of which the lowest in energy and the most prominent are 0.95 at 3.4 eV, 5.4 at 5.2 eV, 4.5 at 5.8 eV and 4.0 at 9.4 eV.", "Sunlight (AM1.5G) offers 3.0 mA/cm² above the band gap of 2.82 eV, of which a film 500 nm thick on a mirror, with no reflection at its front, absorbs 1.2 by direct transitions. With only the radiative loss of a perfect absorber with that gap, a film's efficiency would be 2.8%.", "The remaining notes are on the crystal's structure and ground state.", "Its volume ends 5% smaller than in the measured structure from which it began. The calculation leaves out thermal and zero-point expansion."]}, "run_times": {"this_property": ["HSE06 single point with band energies (31 atoms, 30 k-points, bands at 7 k-points): 56 s on 16 vCPUs (AMD EPYC).", "r²SCAN+rVV10 single point with independent-particle optics, 2 runs (31 atoms, 48 k-points): 27 s (1 k-point for the optics, 43 empty bands) and 3.5 min (83 empty bands) on 16 vCPUs (AMD EPYC).", "Together these used 79 vCPU-minutes."]}}